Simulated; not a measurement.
{"film": "amorphous In–Ga–Zn oxide (In:Ga:Zn = 4:2:3)", "defect": "an oxygen vacancy", "method": "Plane-wave PAW DFT in VASP 6.6.1, with the potentials In_d, Ga_d_GW, Zn, O and H, at 450 eV, in a periodic amorphous cell of about 72 metal atoms, made self-consistent at the one k-point (¼, ¼, ¼). Each run begins with a rough one in PBEsol, which in a charged cell gives a BRMIX warning, as it starts from neutral atoms. Every run is a single point at a structure that r²SCAN relaxed in our DFT code, in a cell that a learned potential had quenched. A defect's structure is a minimum from a search about one site. It needn't be the lowest there, nor its charge the stable one. The cell has one defect for about 100 O, and a uniform background cancels any charge. Its O are matched to the perfect film's by the least movement, which also names any vacant site, and a distance from the defect is from the nearest of that site and its H. r²SCAN and LAK are meta-GGAs, and HSE06 is a screened hybrid. A quadrupole coupling, as NMR sees it, is C_Q = eQV_zz/h, where V_zz is the largest principal value in size of the electric field gradient at the nucleus, with the atoms at rest and no spin. η is that tensor's asymmetry, from 0 to 1, and near 1 the sign of C_Q means little. Q is 2.85783 for ²H, −25.58 for ¹⁷O, 772 for ¹¹⁵In, 107 for ⁷¹Ga and 122 for ⁶⁷Zn, in mb (Pyykkö, Mol. Phys. 116, 1328, 2018), the last good to 8%. The cores are frozen, so their polarisation is left out. The atoms described are any H, any hydroxyl's O, the nearest metal to any H on metal and, where electrons are trapped, the nearby metal or pair of metals whose spheres gain most s electrons in r²SCAN. Beside an H, those must also match the metals that hold the electrons in our DFT code. If that leaves no O or no metal, the most changed one is added, which is that within 4 Å whose 1s level the defect moves most, up or down. In, Ga and Zn count as bonded to O within 2.65, 2.35 and 2.5 Å, and to H within 2.45, 2.2 and 2.25, and H to O within 1.3.", "film's_making": "The film is modelled by 6 cubic, periodic and stoichiometric cells of 168 atoms, with no surface and no hydrogen of their own. A learned potential cooled each from a melt, at 10 K/ps from 1,900 to 700 K, at no pressure. 2 more of this film's cells were dropped for beginning to crystallise. r²SCAN relaxed the cells to zero pressure, though a cube keeps a shear stress of about 1 GPa, and aged them: it put a vacancy (neutral, and +2) or a proton at each O, or a hydride beside each metal atom, relaxed, undid that and relaxed again, and kept any form that was over 0.04 eV lower with no O–O or metal–metal bond. A wider search can still find lower ones. A sputtered or ALD film isn't made so, and its structure may differ.", "known_errors": "Against PySCF's r²SCAN with all electrons in 11 small molecules, the gradients at In, Ga and Zn were on average 10 to 12% too small with the usual potentials, and 2 to 4% with semicore ones, which free the next s and p shells. With either they were about 4% too small at O, and 3% too large at H. In four cells of amorphous InGaZnO₄, semicore potentials raised In's by 10%, Ga's by 9% and Zn's by 4%. No value here is corrected for that. In five defects' cells with the usual potentials, a cutoff of 600 eV or four k-points moved an element's in r²SCAN by under 1% on average. No larger cell was tried, and no second code has repeated a film.", "lab_check": "Against seven measured couplings of Zn, Ga and O in crystalline oxides and hydroxides, r²SCAN's median miss was 20%, which misses our bar of 15%, LAK's 20% and HSE06's 18%. r²SCAN's were 20 to 26% too small at three Ga, 43% at the one Zn, and up to 17% too large at three O. With semicore potentials, which we tried afterwards, its median miss was 18%. We found none at In or H, or in a film.", "series": "Quadrupole couplings: oxygen vacancies in amorphous In–Ga–Zn oxide (In:Ga:Zn = 4:2:3)", "cell": {"name": "cell 4, site 132", "atoms_with_no_defect": "In32 Ga16 Zn24 O96", "side_Å": 12.96, "film's_density_g/cm³": 6.04}, "charge": "0", "metals_about_the_vacant_site_in_the_perfect_film": "In3Zn", "atoms_within_4_Å_of_the_defect_or_described_below,_by_their_numbers_in_this_cell,_xyz_in_Å": "the vacant site: 0.00 0.00 0.00; In 24: -1.46 -0.92 0.18; In 6: 1.57 -1.32 -0.28; Zn 53: -0.02 1.09 -2.14; O 100: 2.25 0.32 0.95; O 92: -1.86 0.29 -1.70; O 121: -2.29 0.95 0.88; In 0: -0.67 1.70 1.99; O 86: 0.44 2.84 0.68; Zn 63: 2.26 2.12 0.21; O 152: 0.47 -0.54 -3.03; O 145: -1.51 -1.68 2.19; O 118: 1.97 1.87 -1.80; O 146: -1.85 -2.56 -1.18; O 114: 0.36 0.43 3.34; O 91: 1.21 -3.15 -1.29; In 31: 2.24 -0.69 2.82; In 21: -3.02 1.98 -1.08; O 83: 2.50 -2.51 1.32; In 8: -1.71 -1.34 -3.12; O 144: 3.32 -1.03 -1.55; O 109: -0.45 3.00 -2.47", "about_this_form": ["In r²SCAN this form's highest filled level lies over the conduction edge or within 0.3 eV of it, so in a larger cell the band may take its electrons."], "nuclei": [{"nucleus": "¹⁷O of atom 92", "is": "the most changed O within 4 Å", "neighbours_(and_how_many_O_each_metal_has)": "Zn at 2.05 Å (4 O), In at 2.14 Å (5 O), In at 2.17 Å (6 O), In at 2.27 Å (5 O)", "from_the_defect_Å": 2.54, "in_the_perfect_film": "In at 2.12 Å (6 O), In at 2.14 Å (5 O), In at 2.20 Å (6 O), Zn at 2.26 Å (5 O)", "moved_from_there_Å": 0.36, "in_the_perfect_film_in_r²SCAN": {"C_Q_MHz": -3.55, "η": 0.36}, "C_Q_MHz": {"r²SCAN": -2.33, "LAK": -2.15, "HSE06": -2.66}, "η": {"r²SCAN": 0.75, "LAK": 0.85, "HSE06": 0.61}}, {"nucleus": "¹¹⁵In of atom 24", "is": "a metal with a share of the trapped electrons", "neighbours": "O at 2.15, 2.16, 2.16, 2.27 and 2.52 Å; nearest metal In at 3.09 Å", "from_the_defect_Å": 1.73, "in_the_perfect_film": "O at 2.10, 2.12, 2.16, 2.17, 2.20 and 2.21 Å; nearest metal Ga at 3.12 Å", "moved_from_there_Å": 0.46, "s_electrons_gained_in_r²SCAN": 0.09, "in_the_perfect_film_in_r²SCAN": {"C_Q_MHz": 116, "η": 0.58}, "C_Q_MHz": {"r²SCAN": 128, "LAK": 109, "HSE06": 119}, "η": {"r²SCAN": 0.72, "LAK": 0.85, "HSE06": 0.81}}, {"nucleus": "¹¹⁵In of atom 6", "is": "a metal with a share of the trapped electrons", "neighbours": "O at 2.12, 2.16, 2.18 and 2.20 Å; nearest metal In at 3.09 Å", "from_the_defect_Å": 2.07, "in_the_perfect_film": "O at 2.08, 2.13, 2.14, 2.14 and 2.17 Å; nearest metal In at 3.19 Å", "moved_from_there_Å": 0.21, "s_electrons_gained_in_r²SCAN": 0.09, "in_the_perfect_film_in_r²SCAN": {"C_Q_MHz": -232, "η": 0.96}, "C_Q_MHz": {"r²SCAN": 253, "LAK": 259, "HSE06": 270}, "η": {"r²SCAN": 0.7, "LAK": 0.55, "HSE06": 0.63}}], "other_atoms_within_4_Å": {"columns": "the atom (and its neighbours), its distance from the defect in Å, C_Q in MHz in the perfect film in r²SCAN, the same here in r²SCAN, LAK and HSE06, and η here in r²SCAN", "rows": ["Zn 53 (4 O, was 5 O) 2.40 13.4 37.5 38.2 37.4 0.55", "O 100 (In2Zn2) 2.46 3.12 3.82 3.54 3.99 0.48", "O 121 (In4) 2.63 -3.40 -4.04 -3.85 -4.22 0.37", "In 0 (4 O, was 5 O) 2.70 100 -80 -81 -85 0.91", "O 86 (In2Zn2) 2.95 -2.63 -3.43 -3.27 -3.63 0.52", "Zn 63 (5 O) 3.11 -11.0 -13.0 -13.4 -13.6 0.87", "O 152 (In2Zn2) 3.11 2.54 2.34 2.22 2.49 0.09", "O 145 (In2Ga) 3.14 4.06 4.32 3.87 4.52 0.35", "O 118 (In2Zn2) 3.26 2.43 2.27 2.12 2.45 0.52", "O 146 (In3Zn) 3.37 2.61 2.73 2.49 2.85 0.63", "O 114 (In4) 3.39 2.18 2.71 2.57 2.85 0.79", "O 91 (In3) 3.61 5.24 4.37 3.98 4.67 0.59", "In 31 (6 O) 3.67 211 211 210 221 0.64", "In 21 (5 O) 3.77 202 165 164 174 0.93", "O 83 (In3Ga) 3.78 3.16 3.06 2.84 3.13 0.60", "In 8 (6 O) 3.80 -162 -122 -123 -127 0.40", "O 144 (In2Ga) 3.80 4.90 5.11 4.77 5.37 0.10", "O 109 (In3Zn) 3.91 -0.72 -1.07 -1.05 -1.09 0.83"]}, "run_times": ["r²SCAN ground state, with core levels and field gradients, in VASP, 2 runs (167 to 168 atoms): 431 to 458 s each on 16 vCPUs (AMD EPYC, Intel Xeon).", "LAK ground state, with core levels and field gradients, in VASP (167 atoms): 679 s on 16 vCPUs (AMD EPYC).", "HSE06 ground state, with core levels and field gradients, in VASP (167 atoms): 3,051 s on 16 vCPUs (AMD EPYC)."]}